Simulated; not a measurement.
{"material": "amorphous Ge₁₇Sn₁₄Se₆₉", "family": "selector and phase-change alloys", "design": {"base": "Se", "second": "Ge", "second_percent": 17, "third": "Sn", "third_percent": 14, "fourth": null, "fourth_percent": 0}, "nominal_atomic_percent": {"Ge": 17.0, "Se": 69.0, "Sn": 14.0}, "method": "One cell of this glass, which learned potentials quenched from the melt and DFT then relaxed. One cell's values scatter about the glass's. The melts were cooled under a load, which was chosen to bring six trial glasses near their measured densities. So fast a quench leaves more disorder than a real glass has, and the composition may really crystallise or unmix. VASP then calculated the cells in r²SCAN+rVV10 at one k-point, without spin. A cell counts as relaxed if no force is over 0.15 eV/Å. A learned potential proposes how the ions follow a strain or a field, and directions in which it slides are pinned. That can leave one cell's modulus a fifth too high. The moduli are Voigt's averages, an upper bound. Neighbours are counted within 0.4 Å of the sum of their covalent radii but not across four-membered rings, and their means are over the atoms. The mean bond length averages each kind of bond's median. The formation energy is from the elements' crystals and molecules, whose runs had their own cutoff and k-meshes, with no correction. The electrons' responses are plain r²SCAN's. The spectrum is of independent electrons on a finer mesh, with the empty bands raised by HSE06's shift. Tauc's line is fitted where α is 100,000 to 400,000 per cm. The index is at 1550 nm, from that spectrum alone. The index leaves out the defects' absorption, below the Tauc gap or under 0.25 eV in r²SCAN. A nearly gapless cell's index can be a fifth from the others'.", "check_against_measurements": {"summary": "Against measurements on chalcogenide films and glasses, this method's mean error, and its root-mean-square error in a change, were: density 3% low and 4% (32 cases, and 1 with no value); Young's modulus 14% low and 20% (32 cases); index 7% high and 11% (18 cases); dielectric constant κ 4% high and 24% (8 cases, and 2 with no value); Tauc gap 22% low and 29% (27 cases). Over amorphous materials of all sorts, they were 1% high and 2% for 50 bond lengths, and 1% high and 13% for 53 coordination numbers. Between like materials the Tauc gap did no better than predicting no change. There were too few cases to judge dielectric constant κ. No formation energy or thermal conductivity was compared.", "properties": {"density": {"bar": "met", "least_change_taken_as_resolved": "10%"}, "Young's modulus": {"bar": "missed, with an error in a change of 20%, against a bar of 13% and 44% for predicting no change", "least_change_taken_as_resolved": "22%"}, "refractive index": {"bar": "missed, with an error in a change of 11%, against a bar of 3.5% and 22% for predicting no change", "least_change_taken_as_resolved": "13%"}, "mean bond length": {"bar": "missed, with an error in a change of 2.7% among films, against a bar of 2% and 22% for predicting no change", "least_change_taken_as_resolved": "4%"}, "mean coordination number": {"bar": "missed, with an error in a change of 13% (15% among films), against a bar of 10% and 69% for predicting no change", "least_change_taken_as_resolved": "17%"}}, "failed": {"Tauc gap, between like materials": "an error in a change of 29%, against a bar of 9% and 24% for predicting no change"}}, "atoms_in_the_cell": {"Ge": 17, "Se": 69, "Sn": 14}, "density_g_per_cm3": 4.474, "youngs_modulus_gpa": 17.3, "mean_coordination": 2.64, "mean_bond_length_angstrom": 2.461, "formation_energy_ev_per_atom": -0.228, "static_dielectric_constant": 11.731, "refractive_index": 2.635, "tauc_gap_ev": 1.449, "bulk_modulus_gpa": 13.837, "shear_modulus_gpa": 6.697, "electronic_dielectric_constant": 6.713, "hse06_gap_between_levels_at_gamma_ev": 1.283, "failures": [], "structure_from_the_learned_potential": {"cubic_cell_side_angstrom": 14.461, "positions_angstrom": {"Ge": [[9.834, 9.358, 7.746], [4.503, 14.328, 3.621], [0.731, 9.122, 4.948], [8.768, 4.125, 11.182], [11.122, 2.797, 5.35], [13.605, 6.042, 13.38], [6.839, 7.629, 12.106], [5.229, 2.996, 11.305], [7.466, 4.969, 14.375], [3.284, 5.609, 3.237], [5.624, 13.205, 1.111], [8.809, 5.014, 3.346], [1.058, 11.652, 0.193], [13.415, 11.657, 3.189], [3.236, 3.506, 5.885], [0.963, 6.147, 7.722], [12.046, 12.267, 0.081]], "Se": [[13.407, 1.27, 8.461], [6.382, 0.844, 4.783], [10.654, 7.677, 9.156], [7.773, 0.811, 13.74], [3.476, 3.29, 3.505], [0.756, 12.879, 2.258], [5.468, 3.886, 13.556], [7.46, 9.72, 11.321], [1.825, 13.684, 8.807], [2.591, 7.668, 8.265], [9.787, 6.99, 2.521], [11.507, 1.341, 0.539], [7.662, 7.323, 14.282], [10.786, 4.215, 9.959], [4.913, 12.065, 3.044], [13.527, 10.499, 14.035], [9.399, 3.975, 13.452], [2.123, 10.029, 10.537], [8.06, 13.777, 4.258], [12.372, 5.463, 0.865], [9.953, 11.378, 8.869], [6.935, 4.248, 2.1], [9.946, 0.286, 10.486], [4.073, 0.99, 11.771], [13.192, 14.418, 14.038], [4.248, 11.153, 6.295], [5.297, 11.987, 13.61], [13.817, 9.281, 2.965], [2.881, 10.21, 0.316], [8.465, 12.612, 6.264], [1.067, 4.035, 6.637], [0.828, 11.204, 6.098], [13.906, 1.126, 10.743], [13.961, 7.554, 6.287], [4.258, 0.677, 1.39], [10.207, 3.112, 3.176], [3.576, 4.188, 10.165], [2.527, 0.112, 4.95], [5.914, 14.235, 8.518], [10.298, 12.422, 13.04], [7.722, 6.113, 10.46], [14.138, 3.025, 3.678], [13.182, 12.076, 5.504], [5.056, 4.824, 6.474], [9.62, 1.577, 6.689], [11.281, 12.17, 2.302], [11.939, 7.107, 12.156], [4.024, 6.736, 5.223], [6.947, 9.555, 3.732], [4.461, 7.647, 11.912], [4.175, 6.696, 1.282], [7.931, 13.827, 1.128], [2.89, 8.911, 4.019], [1.527, 13.363, 13.057], [12.908, 1.321, 4.725], [7.01, 12.883, 10.096], [0.892, 7.641, 13.588], [8.194, 5.613, 5.537], [7.313, 2.393, 10.355], [0.953, 5.943, 2.802], [13.915, 5.57, 9.413], [7.511, 8.71, 7.494], [11.866, 4.671, 6.488], [13.004, 11.784, 10.227], [4.335, 10.883, 10.461], [3.504, 1.288, 6.718], [14.432, 4.06, 12.312], [0.894, 2.976, 14.201], [10.74, 9.234, 5.551]], "Sn": [[4.82, 6.399, 9.192], [6.764, 10.691, 6.015], [6.121, 13.98, 12.248], [13.282, 8.095, 10.026], [12.08, 13.824, 11.495], [4.045, 12.488, 8.48], [13.263, 3.108, 1.227], [12.75, 5.891, 4.281], [10.959, 1.92, 8.839], [3.145, 5.595, 13.171], [10.15, 9.766, 11.138], [1.91, 8.12, 1.578], [8.694, 7.975, 4.697], [0.973, 12.273, 10.758]]}}, "structure_relaxed_by_dft": {"cubic_cell_side_angstrom": 14.577, "positions_angstrom": {"Ge": [[9.856, 9.34, 7.773], [4.613, 14.512, 3.687], [0.776, 9.218, 4.937], [8.879, 4.048, 11.457], [11.204, 2.954, 5.358], [13.724, 6.117, 13.455], [6.834, 7.545, 12.147], [5.329, 3.013, 11.419], [7.419, 4.96, 14.536], [3.281, 5.648, 3.268], [5.711, 13.376, 1.148], [8.853, 5.109, 3.344], [1.199, 11.698, 0.167], [13.649, 11.776, 3.142], [3.276, 3.54, 5.955], [0.988, 6.187, 7.782], [12.461, 12.644, 0.012]], "Se": [[13.501, 1.337, 8.797], [6.504, 0.937, 4.792], [10.632, 7.662, 9.231], [7.844, 0.798, 13.804], [3.431, 3.32, 3.553], [1.005, 12.832, 2.296], [5.43, 3.889, 13.707], [7.438, 9.604, 11.262], [1.753, 13.779, 8.946], [2.64, 7.663, 8.367], [9.812, 7.091, 2.501], [11.784, 1.438, 0.485], [7.62, 7.316, 14.347], [10.975, 4.085, 10.377], [4.993, 12.238, 3.098], [13.729, 10.677, 14.09], [9.429, 3.993, 13.752], [1.993, 10.102, 10.602], [8.128, 13.894, 4.318], [12.5, 5.573, 0.831], [9.947, 11.359, 8.906], [6.932, 4.318, 2.176], [9.819, 0.065, 10.021], [4.141, 1.007, 11.874], [13.665, 0.143, 14.233], [4.255, 11.247, 6.394], [5.32, 12.132, 13.782], [13.95, 9.361, 2.965], [2.988, 10.202, 0.283], [8.497, 12.732, 6.341], [1.128, 4.036, 6.802], [0.868, 11.302, 6.096], [13.615, 1.014, 11.163], [14.149, 7.642, 6.33], [4.352, 0.74, 1.44], [10.276, 3.212, 3.174], [3.744, 4.086, 10.081], [2.618, 0.143, 4.996], [5.915, 14.227, 8.641], [10.545, 12.823, 13.235], [7.626, 5.875, 10.576], [14.255, 3.199, 3.73], [13.361, 12.172, 5.461], [5.123, 4.864, 6.448], [9.714, 1.732, 6.708], [11.58, 12.413, 2.213], [12.05, 7.16, 12.22], [4.069, 6.781, 5.228], [7.008, 9.735, 3.763], [4.458, 7.617, 11.966], [4.184, 6.729, 1.298], [8.027, 13.963, 1.117], [2.936, 9.018, 4.009], [1.629, 13.435, 13.165], [13.032, 1.501, 4.792], [6.944, 12.828, 10.229], [0.901, 7.711, 13.716], [8.23, 5.733, 5.529], [7.476, 2.226, 10.731], [0.96, 6.041, 2.848], [14.008, 5.625, 9.438], [7.528, 8.75, 7.458], [11.922, 4.809, 6.548], [13.059, 11.761, 10.11], [4.226, 10.913, 10.579], [3.513, 1.318, 6.806], [0.062, 4.13, 12.443], [0.988, 3.134, 14.379], [10.819, 9.241, 5.599]], "Sn": [[4.867, 6.412, 9.273], [6.78, 10.824, 6.073], [6.16, 14.077, 12.363], [13.305, 8.137, 10.029], [11.859, 13.729, 11.207], [3.977, 12.551, 8.623], [13.42, 3.234, 1.257], [12.791, 6.076, 4.39], [11.034, 1.998, 8.89], [3.1, 5.659, 13.361], [10.126, 9.726, 11.164], [1.924, 8.19, 1.595], [8.725, 8.089, 4.682], [0.861, 12.352, 10.886]]}}, "run_times": ["melt and quench on a learned NEP in LAMMPS, and an anneal on PET-MAD-S 1.6, 6 runs (100 atoms): 1,146 to 1,347 s each on 4 vCPUs (AMD EPYC).", "r²SCAN+rVV10 relaxation in VASP, 6 runs (100 atoms): 515 to 937 s each on 16 vCPUs (AMD EPYC, Intel Xeon).", "r²SCAN response to a field in VASP, 4 runs (100 atoms): 1,128 to 2,707 s each on 16 vCPUs (AMD EPYC, Intel Xeon).", "r²SCAN+rVV10 force constants in VASP, 4 runs (100 atoms): 568 to 713 s each on 16 vCPUs (AMD EPYC, Intel Xeon).", "r²SCAN+rVV10 elastic constants in VASP, 6 runs (100 atoms): 695 to 1,497 s each on 16 vCPUs (AMD EPYC, Intel Xeon).", "HSE06 levels in VASP, 4 runs (100 atoms): 207 to 281 s each on 16 vCPUs (AMD EPYC).", "r²SCAN optical spectrum in VASP, 4 runs (100 atoms): 349 to 914 s each on 16 vCPUs (AMD EPYC, Intel Xeon)."]}